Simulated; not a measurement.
{"formula": "AgMnOTe", "space_group": "P4/nmm", "property": "band gap", "method": {"name": "HSE06, without phonons or spin–orbit coupling", "program": "dft", "known_error": "In our tests HSE06 left no gap in two magnets that are measured to have one of about 1 eV or more."}, "notes": ["The calculation keeps the crystal's symmetry, so it could miss a gap that needs orbitals or charges to order, or atoms to pair.", "The remaining notes are on the crystal's structure and ground state.", "r²SCAN can give a metal moments that are too large, or that the real one lacks, and can choose the wrong order."], "values": {"band_gap_eV": 0.0}, "structure": {"origin_choice": 2, "cell": {"a": 3.959, "c": 10.152}, "sites": [["Ag", "2c", 0.25, 0.25, 0.3677], ["Mn", "2c", 0.25, 0.25, 0.9566], ["O", "2a", 0.75, 0.25, 0], ["Te", "2c", 0.25, 0.25, 0.6764]], "relaxed_in": "r²SCAN", "starting_structure": "a calculated one from the Open Quantum Materials Database"}, "ground_state": {"method": "r²SCAN", "program": "dft", "energy_above_hull_meV_per_atom": 81, "band_gap_eV": 0.0, "band_gap_with_spin_orbit_eV": 0.0, "magnetic_order": "antiferromagnetic"}, "notes_on_the_results": {"notes": ["The remaining notes are on the crystal's structure and ground state.", "The crystal's relaxation began in space group Aem2 with 8 atoms in the primitive cell, and ended within 0.03 Å of the higher symmetry of space group P4/nmm."]}, "run_times": {"this_property": ["HSE06 single point with band energies, 2 runs (8 atoms, 147 k-points, bands at 7 k-points, spin-polarised): 85 to 91 s each on 16 vCPUs (AMD EPYC).", "PBEsol+U single point, 2 runs (8 atoms, 16 k-points, spin-polarised): 8 to 10 s each on 4 vCPUs (AMD EPYC).", "PBEsol+U search for the lowest filling of the orbitals (8 atoms, 16 k-points, spin-polarised, light settings): 14 s on 4 vCPUs (AMD EPYC).", "Together these used 49 vCPU-minutes."]}}